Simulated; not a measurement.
{"formula": "Rb4Fe2S5", "space_group": "P-1", "property": "effective masses", "method": {"name": "r²SCAN+rVV10 without spin–orbit coupling or phonons, as the bare bands' conductivity masses, averaged over each edge's carriers at 300 K", "program": "The DFT code and BoltzTraP2 26.3.1", "known_error": "We have no test on magnets or on bands as narrow as its electrons' and holes', whose masses depend strongly on the functional, and whose real carriers often hop as small polarons."}, "notes": ["A carrier's mass is the harmonic mean over directions.", "The distance to the next band is the least at one k-point, among the states within 0.1 eV of the edge.", "The moments are held in their order, which a real crystal may have lost at 300 K. Another order, even of nearly the same energy, can halve or double a heavy mass.", "Values are capped at 50 mₑ. A heavier mass is only rough, and the interpolation's noise can make it far too light.", "Coordinates of k are in the reciprocal axes of the conventional cell.", "The remaining notes are on the crystal's structure and ground state.", "Without a U, the gap in r²SCAN+rVV10 of a compound with moments on an open d shell can be several times too narrow.", "r²SCAN+rVV10 can choose the wrong magnetic order, or give one to a crystal that really has none."], "caution": "Some of these results are doubtful; see the notes after them.", "values": {"electron_mass_mₑ": "over 50", "electron_masses_by_direction_mₑ": {"at 11° from b": "over 50", "at 23° from [10−1]": "over 50", "at 10° from [101]": "over 50"}, "electron_density_of_states_mass_mₑ": 18, "effective_density_of_conduction_states_at_300_K_per_cm3": 2e+21, "conduction_bottom_at": "zone-boundary point k = (0, 0.5, 0.5)", "distance_to_the_next_conduction_band_of_its_spin_eV": 0.08, "hole_mass_mₑ": 9.7, "hole_masses_by_direction_mₑ": {"along a": 3.5, "at 19° from c": "over 50", "at 18° from the normal to the ac plane": "over 50"}, "hole_density_of_states_mass_mₑ": 8.0, "effective_density_of_valence_states_at_300_K_per_cm3": 5.6e+20, "valence_top_at": "zone-boundary point k = (0, 0, 0.5)", "distance_to_the_next_valence_band_of_its_spin_eV": 0.1}, "structure": {"cell": {"a": 7.27, "b": 8.558, "c": 10.34, "alpha": 77.73, "beta": 85.51, "gamma": 81}, "sites": [["Rb", "2i", 0.0492, 0.1101, 0.2538], ["Rb", "2i", 0.2188, 0.575, 0.3713], ["Rb", "2i", 0.4033, 0.7902, 0.9898], ["Rb", "2i", 0.4161, 0.8342, 0.5838], ["Fe", "2i", 0.0915, 0.4188, 0.9043], ["Fe", "2i", 0.2689, 0.2341, 0.7174], ["S", "2i", 0.0861, 0.1614, 0.9025], ["S", "2i", 0.1476, 0.1975, 0.5368], ["S", "2i", 0.2034, 0.4485, 0.0932], ["S", "2i", 0.2694, 0.5023, 0.7226], ["S", "2i", 0.4491, 0.909, 0.259]], "relaxed_in": "r²SCAN+rVV10", "starting_structure": "a calculated one from the Materials Project"}, "ground_state": {"method": "r²SCAN+rVV10", "program": "dft", "energy_above_hull_meV_per_atom": 0, "magnetic_order": "antiferromagnetic"}, "notes_on_the_results": {"notes": ["Electrons, whose edge lies at the zone-boundary point k = (0, 0.5, 0.5): 130 mₑ at 11° from b, 250 at 23° from [10−1] and 350 at 10° from [101], with a harmonic mean of 210. Their density-of-states mass, with all bands and valleys, is 18.4 mₑ. At the edge's own wavevector, the next band of its spin lies 0.09 eV higher. Among the states within 0.1 eV of the edge, that vertical distance falls to about 0.08 eV.", "Holes, whose edge lies at the zone-boundary point k = (0, 0, 0.5): 3.45 mₑ along a, 73 at 19° from c and 170 at 18° from the normal to the ac plane, with a harmonic mean of 9.70. Their density-of-states mass, with all bands and valleys, is 7.97 mₑ. At the edge's own wavevector, the next band of its spin lies 0.38 eV lower. Among the states within 0.1 eV of the edge, that vertical distance falls to about 0.10 eV.", "HSE06 puts the conduction bottom at zone-boundary point k = (0.5, 0, 0.5), so the electrons' masses may differ from these.", "The gap of these bands, 1.29 eV, is well under HSE06's, 2.53, but HSE06 can overstate the gaps of such compounds, so either may be the nearer."]}, "run_times": {"this_property": ["r²SCAN+rVV10 single point with band energies, 5 runs (22 atoms, 72 k-points, spin-polarised): from 49 s (bands at 1 k-point) to 3.9 min (bands at 320 k-points) on 16 vCPUs (AMD EPYC), summing to 13 min.", "BoltzTraP2, band interpolation and Boltzmann transport (22 atoms, 22 bands, 226 irreducible k-points): 4 s on 4 vCPUs (Intel Xeon).", "Together these used 3.5 vCPU-hours."]}}